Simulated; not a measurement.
{"formula": "LaSb", "space_group": "Fm-3m", "property": "the band gap in LAK, TASK, mTASK or HLE17, semilocal stand-ins for a hybrid", "method": {"name": "a meta-GGA made for gaps, starting from the crystal as relaxed in r²SCAN+rVV10", "program": "VASP 6.6.1", "settings": {"functional": "TASK"}, "run_in": "TASK", "in_general": "Each meta-GGA is self-consistent on the ground state's structure and magnetic order, without spin–orbit coupling. In our tests against measured gaps, mean errors for s–p semiconductors and wide-gap insulators were: TASK +0.1 and −0.5 eV, mTASK +0.4 and +0.5, LAK −0.2 and −2.4, HLE17 −0.3 and −1.7, and r²SCAN −0.6 and −2.5. All were low for oxides with empty d shells, and TASK averaged −0.7 in oxides and fluorides. VASP gives the levels, and our own scripts find the band edges. Any check in GPAW calls Libxc through a wrapper of our own for LAK and HLE17, and makes some of its PAW files afresh."}, "structure": {"cell": {"a": 6.532}, "sites": [["La", "4a", 0, 0, 0], ["Sb", "4b", 0.5, 0.5, 0.5]], "relaxed_in": "r²SCAN+rVV10", "starting_structure": "a measured one from the Crystallography Open Database"}, "values": {"band_gap_in_TASK_in_eV": 0.23, "excess_of_the_least_direct_gap_over_the_band_gap_in_TASK_in_eV": 0.59}, "notes_on_the_results": {"notes": ["Band gap in TASK, by VASP, on the structure that r²SCAN+rVV10 gave: 0.23 eV, indirect, from Γ to X. The least direct gap is 0.81 eV, at X.", "Band gap in r²SCAN+rVV10 itself, by our DFT code in the ground state: none, as the valence and conduction bands overlap, by at least 0.21 eV. The valence bands' top is at Γ, and the conduction bands' bottom at X."]}, "run_times": {"this_calculation": ["VASP, TASK ground state and band-edge search (2 atoms, 7×7×7 k-mesh): 69 s on 16 vCPUs (AMD EPYC)."]}}